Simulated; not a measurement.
{"series": "Core levels after adsorption of fluorinating gases on amorphous SiO₂ with 4.1 OH per nm²", "what_changes": "the gas", "about": "These values are gathered from the members' own records, and the series may have further members that aren't given here. A pair of members is compared in the methods that have both. The methods disagree on it if two put it in opposite orders, each by more than any stated margin, and it's otherwise too close to tell if one is within that margin. Signs are counted likewise. A percentage is null where the mean size is within the margin. Agreement between methods doesn't show that they're right.", "quantities": [{"quantity": "F 1s binding energy from the clean face's vacuum level, in eV", "methods_and_checks": ["Plane-wave PAW DFT in VASP 6.6.1, as the difference of total energies with and without a core hole, corrected on a surface for the hole's periodic images. Each functional takes the same structure, which r²SCAN+rVV10 in our DFT code relaxed, mostly from a learned potential's proposal. Each element's binding energies are tied to one measured line, so the functionals' agreement on their size shows little, and it's their changes between members that test them. The runs have a frozen core, and on our test molecules r²SCAN's 2p shifts of Al, Si, P and S were on average 6 to 7% larger than all-electron PySCF's, by up to 0.6 eV, and some metals' were off by as large a share or more. A small shift whose initial- and final-state parts nearly cancel can be off by a larger one. A member with unlike atoms of an element gives the sort that its note names. Unless the quantity names an element, that atom can be of another element from one member to the next, as the one that binds comes first. Outside metals each face has its own zero, its vacuum level, so a change of binding energy between faces includes that of their potentials, and spectra wouldn't show it as it stands. Members can differ in their site and coverage, and their own records have the known errors."], "members": [{"member": "HF", "note": "1s of F in HF (which has no bond to the surface), bonded to H; its sort is unchecked against measurements", "r²SCAN": 692.65, "HSE06": 692.62, "PBEsol": 692.57}, {"member": "ClF3", "note": "1s of F in ClF3 (which has no bond to the surface), bonded to Cl; the mean of 2 at 690.96 and 1 at 693.16 in r²SCAN; its own record has a doubt; its sort is unchecked against measurements. At least one line's energy was slow to settle, probably as electrons drifted into a level that the hole pulls down, so every functional's value may include some or all of that transfer. At least one line's values, but for PBEsol's, are from a second start, which stops sooner, with less transfer of electrons, and where a transfer is real the first may be the better.", "PBEsol": 691.62}]}, {"quantity": "shift of the named atom's line from the free molecule's, in eV", "methods_and_checks": ["Plane-wave PAW DFT in VASP 6.6.1, as the difference of total energies with and without a core hole, corrected on a surface for the hole's periodic images. Each functional takes the same structure, which r²SCAN+rVV10 in our DFT code relaxed, mostly from a learned potential's proposal. Each element's binding energies are tied to one measured line, so the functionals' agreement on their size shows little, and it's their changes between members that test them. The runs have a frozen core, and on our test molecules r²SCAN's 2p shifts of Al, Si, P and S were on average 6 to 7% larger than all-electron PySCF's, by up to 0.6 eV, and some metals' were off by as large a share or more. A small shift whose initial- and final-state parts nearly cancel can be off by a larger one. A member with unlike atoms of an element gives the sort that its note names. Unless the quantity names an element, that atom can be of another element from one member to the next, as the one that binds comes first. Outside metals each face has its own zero, its vacuum level, so a change of binding energy between faces includes that of their potentials, and spectra wouldn't show it as it stands. Members can differ in their site and coverage, and their own records have the known errors."], "members": [{"member": "HF", "note": "1s of F in HF (which has no bond to the surface), bonded to H; counted from free HF's F bonded to H; its sort is unchecked against measurements", "r²SCAN": -1.66, "HSE06": -1.69, "PBEsol": -1.74}, {"member": "ClF3", "note": "2p3/2 of Cl in ClF3 (which has no bond to the surface), bonded to 3 F; counted from free ClF3's Cl bonded to 3 F; its own record has a doubt; its sort is unchecked against measurements. Its energy was slow to settle, probably as electrons drifted into a level that the hole pulls down, so every functional's value may include some or all of that transfer. Its values, but for PBEsol's, are from a second start, which stops sooner, with less transfer of electrons, and where a transfer is real the first may be the better.", "HSE06": -1.35, "PBEsol": -1.7}]}]}